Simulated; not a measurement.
{"formula": "CdSiAs2", "space_group": "I-42d", "property": "relaxed structure and ground state", "method": {"name": "r²SCAN+D4", "program": "dft", "in_general": "The crystal is relaxed with density functional theory in a plane-wave PAW code, using r²SCAN+D4, with spin. That is r²SCAN, a meta-GGA functional, with the D4 correction for dispersion forces. DFT starts from a learned potential's guess (PET-MAD or PET-OMat) where that lies near the starting structure, and from the starting structure too where the guess goes far. A few collinear magnetic orders are tried wherever a moment survives, and the relaxation keeps the starting symmetry unless such an order lowers it. All this is at 0 K, for perfectly ordered crystals, without zero-point energy, spin–orbit coupling or a Hubbard U. D4 adds an attraction between pairs of atoms, whose strength goes by their elements, their numbers of neighbours and their estimated charges, and a term for triples. For many elements the pairs' strength can change abruptly with the number of neighbours, which put steps of up to 40 meV per atom in the energies of their measured crystals as we scaled the cells. Such steps turned up with Be, Na, Mg, K, Ca, Cr, Mn, Fe, Co, Ni, Rb, Sr, Tc, Ru, Pd, In, Sn, Cs, Ba, Eu, Re, Os, Tl and Pb, though seldom with some of them. Smaller ones, of up to about 7 meV per atom, also turned up with some of the other elements, most often Mo and W."}, "structure": {"cell": {"a": 5.897, "c": 10.889}, "sites": [["Cd", "4a", 0, 0, 0], ["Si", "4b", 0, 0, 0.5], ["As", "8d", 0.2903, 0.25, 0.125]], "relaxed_in": "r²SCAN+D4", "starting_structure": "a calculated one from the Materials Project", "before_relaxation": {"space_group": "I-42d", "cell": {"a": 5.915, "c": 10.983}, "sites": [["Cd", "4a", 0, 0, 0], ["Si", "4b", 0, 0, 0.5], ["As", "8d", 0.2907, 0.25, 0.125]]}}, "values": {"volume_Å3_per_atom": 23.67, "density_g_per_cm3": 5.09, "formation_energy_eV_per_atom": -0.2, "band_gap_eV": 1.17, "least_direct_gap_eV": 1.17, "magnetic_order": "none"}, "notes_on_the_results": {"notes": ["Relaxed CdSiAs₂: space group I-42d, 8 atoms in the primitive cell, 23.67 Å³ per atom, 5.09 g/cm³", "Neighbours: Cd has 4 As at 2.64 Å [CdAs₄ tetrahedron, angles 105 to 118°]. Si has 4 As at 2.36 Å [SiAs₄ tetrahedron]. As has 2 Si at 2.36 Å (117° apart) and 2 Cd at 2.64 Å.", "Formation energy: −0.200 eV per atom, from hcp Cd (space group P6_3/mmc), Si (space group Fd-3m) and grey As (space group R-3m).", "Magnetism: no moments survive from a start with parallel spins.", "Band gap (r²SCAN+D4): 1.17 eV, direct, at Γ."]}, "run_times": {"this_calculation": ["r²SCAN+D4 single point, 2 runs (8 atoms): 14 s (200 k-points) and 15 s (75 k-points, spin-polarised) on 4 vCPUs.", "r²SCAN+D4 relaxation (8 atoms, 75 k-points, 5 steps): 16 s on 4 vCPUs (Intel Xeon).", "r²SCAN+D4 single point with band energies, 2 runs (8 atoms, 75 k-points): 8 s (bands at 11 k-points) and 14 s (bands at 38 k-points) on 4 vCPUs (AMD EPYC).", "Together these used 4.5 vCPU-minutes."]}}